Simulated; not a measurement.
{"material": "amorphous Hf₂Si₂O₅N₂", "defect": "interstitial Cl", "method": "These results are calculated by density functional theory, in the hybrid HSE06 unless a key names another functional. The film is modelled by 6 periodic cells, with no surface, which were chosen from 12 for a low energy, a wide gap and few dangling bonds. First the learned potential PET-MAD-S 1.6 quenched them from the melt at about 70 K/ps, with springs to keep hot anions from pairing. r²SCAN then aged each by keeping whichever of over 100 local disturbances lowered it, and r²SCAN+rVV10 relaxed it to zero stress. Plain r²SCAN then relaxed its atoms once more. Each site is a random hollow of a cell. The film only relaxes about the defect, and isn't melted or annealed with it, so an impurity that was there during growth may be bonded otherwise. The search can move the defect by a bond or more, and to another place at each charge. Our plane-wave PAW DFT code relaxed each charge at fixed volume and spin, first in r²SCAN (500 eV) from distorted starts and from the neighbouring charges' structures, and then in HSE06 (450 eV) from the best of those, at Γ. Spin–orbit coupling and zero-point motion are left out. Charged cells have Kumagai and Oba's correction, and vertical levels that of Gake et al., both in our own code, with the film's dielectric constants from perturbation theory in r²SCAN, at Γ in one to three of its cells.", "known_error": "In our tests, mostly on vacancies, H and main-group guests in oxides and nitrides, a site's thermodynamic level in HSE06 moved by 0.05 eV in VASP at the same structures (root mean square), by 0.2 in a cell four times as large, and by 0.2 with 60% more starts, which moved a mean of six sites by 0.1. Most hardly moved, and a few by 1 eV or more. Those starts moved HSE06's vertical levels by 0.4 eV, and formation energies in both HSE06 and r²SCAN by 0.2, apart from two sites in Si₃N₄. Where we compared them, HSE06's gaps of such cells lay from about 1.5 eV under measured ones (SiO₂ and AlN) to about 1 over (Nb₂O₅), so whether a level near an edge is in a real film's gap isn't settled.", "check_against_measurements": "We found no measured level of an identified defect in an amorphous nitride. In HSE06, eleven vertical levels in amorphous oxides were 0.9 eV from measured absorption, photoemission and detrapping energies (root mean square), which misses our bar of 0.6, though an absorption also has the attraction that these leave out. The error in a change was 1.2 eV, against 2.1 for predicting none. HSE06's thermodynamic levels in two silicate glasses failed against redox potentials in melts: under 80% of pairs were in order, and changes were worse than predicting none. A melt compensates each charge and these cells don't, and the errors follow the defect's charge, by about 1 eV for each unit.", "definitions": "A level is the Fermi level at which two relaxed charges are equal in energy, whatever barrier lies between them. A vertical level keeps the atoms of its first charge, and has no attraction between electron and hole. Each method's edges are its own highest filled and lowest empty levels of the same cell with nothing added. They can be tail states, and they and the film's own traps can lie on the miscoordinated atoms that a fast quench leaves. U is the level at which a charge gains an electron less that at which it loses one. It is given only at sites where every carrier is on or beside the defect, so its mean needn't be the difference of the mean levels. A carrier counts as spread if under about half of it lies in a sphere of 15 atoms' volume. So small a cell can't hold a shallow, hydrogen-like state. A state with no unpaired electron is spin-restricted. Each method has its own state of each charge, which is the lowest that it found, except that one with a spread carrier has to be 0.7 eV lower to count, and one with a carrier trapped elsewhere 0.5 eV. Charges that weren't tried can be lower, as the film itself can trap further carriers. A bond is any contact within 0.45 Å of the covalent radii's sum that no third atom bridges at over 80°. Formation energies have the Fermi level at the method's own valence edge, and exchange atoms with Cl₂ molecules. They leave out what the glass itself gained, where undoing the defect shows a gain. An atom's spin or share is that in its Voronoi cell.", "charges_tried": ["+1", "0", "−1"], "site": "2 of 6", "place_angstrom": [5.13, 6.58, 7.63], "the_host_cells_atoms_by_number_of_bonds_in_r2scan": {"Hf": {"5": 5, "6": 8, "7": 7}, "N": {"3": 13, "4": 7}, "O": {"2": 19, "3": 27, "4": 4}, "Si": {"4": 20}}, "structure_before_relaxing_made_from_the_r2scan_host": {"lattice_angstrom": [[11.455, 0.449, -0.121], [0.453, 11.034, -0.232], [-0.119, -0.224, 11.105]], "positions_angstrom": {"Hf1": [3.42, 9.98, 8.93], "Hf2": [8.61, 2.33, 2.65], "Hf3": [7.91, 3.06, 6.14], "Hf4": [0.25, 1.92, 4.17], "Hf5": [-0.2, 7.0, 1.95], "Hf6": [10.84, 3.93, 0.81], "Hf7": [9.55, 0.52, 7.88], "Hf8": [0.76, 9.98, 2.59], "Hf9": [3.11, 8.39, 0.63], "Hf10": [9.37, 10.28, 3.95], "Hf11": [5.69, 11.09, 10.83], "Hf12": [2.98, 0.39, 5.94], "Hf13": [1.41, 6.32, 4.52], "Hf14": [5.5, 1.24, 3.21], "Hf15": [6.29, 0.53, 7.94], "Hf16": [3.27, 5.1, 10.76], "Hf17": [2.29, 0.94, 0.86], "Hf18": [9.76, 4.88, 4.41], "Hf19": [0.36, 7.86, 10.0], "Hf20": [6.05, 4.34, 3.21], "N21": [8.46, 10.96, 8.68], "N22": [3.08, 7.4, 5.21], "N23": [2.16, 9.98, 4.39], "N24": [2.19, 0.65, 9.81], "N25": [6.29, 5.25, 1.44], "N26": [8.78, 5.88, 8.66], "N27": [7.44, 10.06, -0.13], "N28": [10.71, 1.06, 9.57], "N29": [4.09, 0.1, 4.29], "N30": [2.78, 10.25, 1.85], "N31": [2.93, 9.82, 6.92], "N32": [2.13, 4.4, 4.07], "N33": [8.01, 3.86, 4.06], "N34": [10.63, 3.36, 5.56], "N35": [4.58, 7.02, 0.16], "N36": [9.26, 3.08, 7.87], "N37": [-0.98, 0.41, 3.71], "N38": [7.49, 3.8, 10.07], "N39": [7.73, 6.61, -0.03], "N40": [6.3, 3.1, 7.65], "O41": [0.54, 2.04, 8.01], "O42": [11.2, 4.92, 7.79], "O43": [0.82, 2.33, 11.0], "O44": [6.53, 8.11, 1.75], "O45": [3.91, 3.89, 6.26], "O46": [6.66, 2.59, 2.12], "O47": [4.42, 1.39, 6.95], "O48": [11.1, 9.52, 8.19], "O49": [9.49, 1.88, 0.83], "O50": [5.96, 2.63, 5.14], "O51": [1.79, 2.24, 2.57], "O52": [4.78, 4.09, 9.86], "O53": [4.21, 9.72, 10.9], "O54": [8.69, 5.34, 6.08], "O55": [2.98, 4.32, 1.33], "O56": [10.85, 6.48, 3.82], "O57": [11.58, 5.56, 1.39], "O58": [7.63, 0.85, 3.7], "O59": [8.05, 1.13, 6.52], "O60": [10.55, 3.53, 2.95], "O61": [0.82, 8.05, 5.99], "O62": [8.17, 8.98, 4.8], "O63": [8.71, 8.35, 9.28], "O64": [10.08, 4.25, 10.18], "O65": [1.64, 4.99, 6.46], "O66": [6.53, 10.06, 6.5], "O67": [4.14, 8.42, 3.0], "O68": [2.09, 8.86, 9.95], "O69": [10.26, 7.17, 10.86], "O70": [8.84, 4.33, 1.4], "O71": [5.84, 1.65, 9.82], "O72": [10.96, 9.1, 3.27], "O73": [1.96, 2.2, 5.59], "O74": [1.64, 7.04, 2.75], "O75": [5.02, 5.92, 3.86], "O76": [0.81, 6.73, 8.41], "O77": [0.7, 11.24, 0.86], "O78": [10.0, 7.54, 6.67], "O79": [10.16, 10.33, -0.39], "O80": [4.31, 3.11, 3.25], "O81": [2.22, 4.58, 9.08], "O82": [7.4, 7.52, 6.89], "O83": [6.23, 10.66, 1.88], "O84": [4.2, 1.37, 1.28], "O85": [5.68, 8.14, 5.05], "O86": [5.38, 10.52, 8.83], "O87": [10.32, 10.22, 5.98], "O88": [8.74, 9.53, 2.18], "O89": [1.95, 6.81, -0.15], "O90": [0.68, 8.61, 1.0], "Si91": [4.51, 7.39, 4.28], "Si92": [2.3, 8.82, 5.71], "Si93": [6.16, 6.86, 0.78], "Si94": [6.97, 8.68, 5.82], "Si95": [10.39, 0.79, 0.0], "Si96": [8.6, 9.83, 9.92], "Si97": [8.82, 6.91, 10.03], "Si98": [7.32, 9.5, 1.47], "Si99": [8.88, 4.2, 9.13], "Si100": [0.72, 1.46, 9.56], "Si101": [10.81, 3.46, 7.26], "Si102": [5.08, 2.83, 6.51], "Si103": [8.71, 6.62, 7.13], "Si104": [3.57, 9.97, 3.29], "Si105": [2.44, 3.81, 5.62], "Si106": [7.65, 4.93, 0.45], "Si107": [1.17, 5.21, 8.08], "Si108": [10.91, 8.87, 6.72], "Si109": [6.04, 3.24, 9.4], "Si110": [2.82, 3.57, 2.73], "Cl111": [5.13, 6.58, 7.63]}}, "gap_in_hse06_ev": 4.17, "gap_in_r2scan_ev": 3.25, "levels": [{"charges": "+1/0", "above_valence_edge_in_hse06_ev": 1.46, "below_conduction_edge_in_hse06_ev": 2.71, "above_valence_edge_in_r2scan_ev": 0.58}, {"charges": "0/−1", "above_valence_edge_in_hse06_ev": 1.24, "below_conduction_edge_in_hse06_ev": 2.93, "above_valence_edge_in_r2scan_ev": 0.67}, {"charges": "+1/−1", "above_valence_edge_in_hse06_ev": 1.35, "below_conduction_edge_in_hse06_ev": 2.82, "above_valence_edge_in_r2scan_ev": 0.62}], "vertical_levels": [{"from_charge": "0", "to_charge": "−1", "above_valence_edge_in_hse06_ev": 2.57, "below_conduction_edge_in_hse06_ev": 1.6}], "u_by_charge_in_hse06_ev": {"0": -0.22}, "states_in_hse06": [{"charge": "+1", "unpaired_electrons": 0, "carriers": "on or beside the defect", "lowest_of_the_charges_tried_at_fermi_levels": "below 1.35 eV", "formation_energy_in_hse06_ev": -1.76, "formation_energy_in_r2scan_ev": -1.29, "correction_included_in_hse06_ev": 0.3, "bonds_of_the_added_Cl": "N at 1.76, Hf at 3.15 Å", "new_bonds_between_anions": ["N35–Cl111 at 1.76 Å"], "unpaired_electrons_tried_in_either_method": [0, 2], "starts": {"HSE06": 1, "r²SCAN": 21}, "largest_force_ev_per_angstrom": 0.056, "relaxed_positions_of_atoms_that_moved_over_0.15_angstrom": {"N35": [4.76, 7.04, -0.04], "O89": [2.11, 6.83, -0.17], "Si93": [6.34, 6.87, 0.79], "Cl111": [4.81, 7.17, 9.36]}}, {"charge": "0", "unpaired_electrons": 1, "carriers": "on or beside the defect", "formation_energy_in_hse06_ev": -0.31, "formation_energy_in_r2scan_ev": -0.71, "bonds_of_the_added_Cl": "Hf at 2.65, Hf at 3.05 Å", "atoms_with_most_spin": [{"atom": "N35", "spin": 0.73, "from_the_added_atom_angstrom": 2.7, "bonds": "Si at 1.75, Hf at 2.20, Hf at 2.21 Å"}, {"atom": "Cl111", "spin": 0.18}], "unpaired_electrons_tried_in_either_method": [1], "starts": {"HSE06": 1, "r²SCAN": 14}, "largest_force_ev_per_angstrom": 0.04, "relaxed_positions_of_atoms_that_moved_over_0.15_angstrom": {"Hf1": [3.45, 9.81, 8.9], "N35": [4.64, 6.98, 0.32], "O68": [1.97, 9.0, 10.06], "Si93": [6.29, 6.87, 0.86], "Cl111": [4.25, 7.27, 8.79]}}, {"charge": "−1", "unpaired_electrons": 0, "lowest_of_the_charges_tried_at_fermi_levels": "above 1.35 eV", "formation_energy_in_hse06_ev": 0.94, "formation_energy_in_r2scan_ev": -0.05, "correction_included_in_hse06_ev": 0.01, "bonds_of_the_added_Cl": "Hf at 2.51 Å", "unpaired_electrons_tried_in_either_method": [0], "starts": {"HSE06": 1, "r²SCAN": 11}, "largest_force_ev_per_angstrom": 0.034, "relaxed_positions_of_atoms_that_moved_over_0.15_angstrom": {"Hf1": [3.47, 9.74, 8.87], "N35": [4.58, 6.98, 0.35], "O68": [1.99, 8.96, 10.06], "Cl111": [4.11, 7.36, 8.36]}}]}